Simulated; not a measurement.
{"formula": "ZnInGaO4", "space_group": "Cmcm", "property": "point defect", "of": {"defect": "interstitial H"}, "method": {"name": "r²SCAN supercell at one k-point, searched from several starting structures in PBEsol, relaxed in VASP, given its energies by single points in our DFT code, corrected for its size, and set against HSE06's band edges", "program": "VASP 6.6.1 for the supercells' structures, with our DFT code for their energies, our DFT code for the band edges and the permittivity, and pydefect 0.10.1 for the correction", "known_error": "Hydrogen's levels were 0.07 eV from measured ones on average in eight semiconductors; formation energies were 0.5 eV off for Schottky and Frenkel pairs, nearly all in halides, and a like calculation of neutral oxygen vacancies was 0.8 eV off. All those tests but the oxygen vacancies' had VASP's energies for the supercells, and not our DFT code's. The cells weren't relaxed again in our DFT code, which would usually change the energies only slightly."}, "notes": ["Charges from +1 to −1 were calculated, in a supercell of 84 atoms whose images lie 9.8 Å apart. There, at one mean-value k-point, away from Γ, VASP relaxed twelve defect structures with PBEsol, and then, with r²SCAN, the best at each charge that the defect held. A relaxation stops, often at its first step in the second functional, once it is predicted to gain under 4 meV more in the first or 8 meV in the second, and that gain is counted. One that runs out of steps may have up to 50 meV left. The size correction (after Kumagai and Oba) uses a static permittivity of 9 to 23 by axis.", "Only its likeliest places were calculated, so a lower one may have been missed. Only the nearest neighbours are listed, so longer bonds may be left out. HSE06 often makes so wide a gap too narrow, by a few tenths of an eV or, in the widest, by over 2 eV, so levels may lie further from one edge or both than is given, and one just inside the true gap may be missed. The edges' error also passes into the formation energies of charged states, and of those with a shallow or localised carrier.", "The remaining notes are on the crystal's structure and ground state.", "The gap of an oxide of Zn, Cd, In or tetravalent Sn in r²SCAN is often half the real one."], "caution": "Some of these results are doubtful; see the notes after them.", "values": {"host_band_gap_eV": 2.74, "stable_charges": [1, 0], "transition_levels": [{"charges": "+1/0", "above_valence_band_eV": 2.72, "below_conduction_band_eV": 0.02, "kind": "shallow donor"}], "formation_energy_with_fermi_level_at_valence_band_top_eV": {"+1": -2.11, "0": 0.61}, "formation_energy_with_fermi_level_in_mid_gap_eV": -0.74, "growth_for_these_energies": {"favours_the_defect": "most", "chemical_potentials_from_elements_at_0_K_eV": {"H": -0.71}, "in_equilibrium_with": ["H₂ gas at 1000 K and 1 bar"]}}, "structure": {"cell": {"a": 5.797, "b": 8.96, "c": 6.419}, "sites": [["Zn", "4c", 0, 0.3383, 0.25], ["In", "4a", 0, 0, 0], ["Ga", "4c", 0, 0.6536, 0.25], ["O", "8f", 0, 0.2367, 0.5119], ["O", "8g", 0.2389, 0.5086, 0.25]], "relaxed_in": "r²SCAN", "starting_structure": "a calculated one from the Alexandria database"}, "ground_state": {"method": "r²SCAN", "program": "our DFT code", "energy_above_hull_meV_per_atom": 62, "magnetic_order": "none"}, "notes_on_the_results": {"notes": ["Aligned by the mean electrostatic potential, HSE06's valence-band top lies 0.87 eV below r²SCAN's, and its conduction-band bottom 0.28 eV above r²SCAN's, whose gap is 1.59 eV with the supercell's settings. Unless it is said below, a deep level stays put while those edges move, so its depth changes by that edge's shift.", "The formation energies and levels are from single points in our DFT code with r²SCAN, at the same k-point, on the structures that VASP relaxed: the perfect cell's and the defect's at charges of +1, 0 and −1. The elements' energies are our DFT code's too, as the chemical potentials are. The structures, the spins, the orbitals that decide which states count and the band masses are VASP's. So are r²SCAN's own gap and band edges above.", "The level (+1/0) is shallow: no deeper state of its electron was found by a search that began in PBEsol, and a hydrogen-like model with a calculated band mass of 0.22 free-electron masses binds it by roughly 0.021 eV.", "At a charge of +1, it has 2 O at 1.21 Å.", "With the Fermi level at the valence-band top, the formation energy is 5.91 eV at a charge of −1. By these runs that charge is never stable, and in a larger cell the defect may not keep it.", "H₂ is taken as no richer than at 1000 K and 1 bar, and all else is at 0 K. Steam and hydrogen's other gaseous compounds are counted only as solids at 0 K, so in a crystal that hydrogen reduces easily the true formation energy is higher. With the Fermi level less than 2.11 eV above the valence-band top its energy is below zero, so it would form until it had pushed the Fermi level back.", "The remaining notes are on the crystal's structure and ground state.", "Another structure of this formula, one from the Materials Project in space group R3m, lies 40 meV per atom below the crystal."]}, "run_times": {"this_property": ["Our DFT code, r²SCAN single point, 5 runs: from 9 s (14 atoms, 60 k-points) to 54 s (85 atoms, 1 k-point, spin-polarised) on 4 vCPUs, summing to 2.6 min.", "Our DFT code, HSE06 single point (14 atoms, 64 k-points): 37 s on 16 vCPUs (AMD EPYC).", "Our DFT code, r²SCAN single point with band energies (14 atoms, 180 k-points, bands at 4 k-points): 11 s on 4 vCPUs (AMD EPYC).", "Our DFT code, r²SCAN DFPT Γ-point phonons, permittivity and Born charges with their ground state (14 atoms, 96 k-points, further k-points of its own for the field's response): 45 s on 16 vCPUs (AMD EPYC).", "pydefect, finite-size charge corrections, 12 runs: 2 to 4 s each on 4 vCPUs (AMD EPYC), summing to 35 s.", "Its runs, timed or not, include those on the perfect crystal, and any on an element, but not those behind its hull of competing phases."]}}